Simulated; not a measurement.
{"formula": "Rb2PoS3", "space_group": "P2_1/c", "property": "electric field gradients and quadrupole couplings", "method": {"name": "r²SCAN+rVV10", "program": "dft", "known_error": "In our tests on 74 crystals, 83 quadrupole couplings of various elements lay typically 10% from the measured ones, and within 25% four times in five, though small ones can be far off."}, "notes": ["The gradients are for atoms at rest. Vzz is the tensor's principal value of largest size. A coupling is the size of eQVzz/h, for the isotope's tabulated quadrupole moment Q (Stone, IAEA, INDC(NDS)-0833, 2021). A site's number counts its element's sites in the structure's order.", "Spin–orbit coupling is left out, which can move the gradients at and beside Po. In our tests it moved some heavy elements' by next to nothing, and Bi's in Bi₂Se₃ by over half.", "We haven't compared a gradient at Po with measurement, so the known error doesn't cover it.", "The remaining notes are on the crystal's structure and ground state.", "Nearly all the compounds of Po from which the hull is built are copies of like elements' compounds, so a missing competing phase is likelier than usual.", "Without spin–orbit coupling, the gap in r²SCAN+rVV10 of a compound of Pb, Bi or Po can be far wider than the real one, as it is in PbTe and Bi₂Te₃.", "With spin–orbit coupling a gap in r²SCAN+rVV10 is usually too narrow, so it needn't be nearer the real one than the gap without."], "values": {"sites": {"Rb1": {"Vzz_1e21_V_per_m2": -3.26, "asymmetry": 0.77, "Vzz_axis": "at 29° to its shortest bond (to S)", "isotope": "87Rb", "quadrupole_coupling_size_MHz": 10.5, "highest_NQR_line_MHz": 5.77}, "Rb2": {"Vzz_1e21_V_per_m2": -1.05, "asymmetry": 0.31, "Vzz_axis": "at 32° to its shortest bond (to S)", "isotope": "87Rb", "quadrupole_coupling_size_MHz": 3.39, "highest_NQR_line_MHz": 1.72}, "Po": {"Vzz_1e21_V_per_m2": -49.9, "asymmetry": 0.06}, "S1": {"Vzz_1e21_V_per_m2": 19.6, "asymmetry": 0.1, "isotope": "33S", "quadrupole_coupling_size_MHz": 32.9, "highest_NQR_line_MHz": 16.5}, "S2": {"Vzz_1e21_V_per_m2": 20.1, "asymmetry": 0.07, "isotope": "33S", "quadrupole_coupling_size_MHz": 33.7, "highest_NQR_line_MHz": 16.9}, "S3": {"Vzz_1e21_V_per_m2": 17.9, "asymmetry": 0.05, "isotope": "33S", "quadrupole_coupling_size_MHz": 30.1, "highest_NQR_line_MHz": 15.0}}}, "structure": {"cell": {"a": 6.523, "b": 9.13, "c": 15.301, "beta": 115.69}, "sites": [["Rb", "4e", -0.0027, 0.1042, 0.2611], ["Rb", "4e", 0.3392, 0.1213, 0.5851], ["Po", "4e", 0.2744, 0.6544, 0.5715], ["S", "4e", 0.0941, 0.1234, 0.9205], ["S", "4e", 0.181, 0.6735, 0.9354], ["S", "4e", 0.4757, 0.6835, 0.2131]], "relaxed_in": "r²SCAN+rVV10", "starting_structure": "a guess, made by putting other elements into another crystal's structure, with its cell estimated from like compounds, by learned potentials and a fit to DFT's volumes"}, "ground_state": {"method": "r²SCAN+rVV10", "program": "dft", "energy_above_hull_meV_per_atom": 0, "magnetic_order": "none"}, "run_times": {"this_property": ["r²SCAN+rVV10 single point with electric field gradients (24 atoms, 48 k-points): 35 s on 16 vCPUs (Intel Xeon)."]}}